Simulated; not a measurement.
{"formula": "DyIrSi", "space_group": "Pnma", "property": "Mössbauer parameters", "of": {"nucleus": "193Ir"}, "method": {"name": "r²SCAN", "program": "our DFT code", "known_error": "These runs use's own PAW data, which differ from the ground state's."}, "notes": ["Spin–orbit coupling is left out, which can move the gradients at and beside Ir. In our tests it moved some heavy elements' by next to nothing, and Bi's in Bi₂Se₃ by over half.", "Where the asymmetry is near 1, the signs and Vzz's axis say little.", "The remaining notes are on the crystal's structure and ground state.", "Dy is calculated as trivalent, with its 4f electrons held in the core, so their moment and levels are left out. Its PAW file is pslibrary's, regenerated with an added f projector that was set by agreement with VASP.", "The ground state's values with spin–orbit coupling are our DFT code's without it, plus the changes that VASP finds in r²SCAN, since our DFT code can't add it with our PAW files that hold 4f electrons in the core."], "structure": {"cell": {"a": 6.856, "b": 4.228, "c": 7.361}, "sites": [["Dy", "4c", -0.0013, 0.25, 0.1869], ["Ir", "4c", 0.1553, 0.25, 0.5675], ["Si", "4c", 0.2999, 0.25, 0.8907]], "relaxed_in": "r²SCAN", "starting_structure": "a measured one from the Crystallography Open Database"}, "values": {"sites": {"Ir": {"isomer_shift_mm_per_s": 0.39, "quadrupole_splitting_mm_per_s": -2.49, "Vzz_1e21_V_per_m2": -14.1, "asymmetry": 0.96, "Vzz_axis": "at 69° to its shortest bond (to Si)"}}}, "ground_state": {"method": "r²SCAN", "program": "our DFT code", "energy_above_hull_meV_per_atom": 0, "magnetic_order_without_4f_moments": "none"}, "notes_on_the_results": {"notes": ["The parameters are for atoms at rest. Velocities are for the γ ray of 73 keV. The splitting has the sign of eQVzz, for the ground level's tabulated quadrupole moment Q of +751 mb (Stone, IAEA, INDC(NDS)-0833, 2021).", "By Löwdin's projections in our DFT code, Ir's d orbitals hold 8.05 electrons, and dxy + dx²−y² − (dxz + dyz)/2 − dz² is −0.04, with z along the axis of Vzz. These counts move charge from anions to cations, so they compare only between sites with like neighbours, and to about 0.03 electron. A positive imbalance makes Vzz more positive, but uneven p orbitals, which aren't counted, often outweigh it.", "The isomer shift is against Ir metal, from the density at the nucleus by a straight line that is fitted to the measured shifts of 7 sites. So few sites make the known error itself unsure, and five of them are complex ions, which we calculated in salts of our own choice. Any hyperfine field from the 4f moments of Dy is left out."]}, "run_times": {"this_property": ["Our DFT code, r²SCAN single point with electric field gradients (12 atoms, 924 k-points): 65 s on 4 vCPUs (Intel Xeon).", "Our DFT code, r²SCAN single point with electric field gradients on a coarser k-mesh as a check (12 atoms, 400 k-points): 84 s on 4 vCPUs (Intel Xeon).", "Our DFT code, r²SCAN single point (12 atoms, 400 k-points): 25 s on 4 vCPUs (AMD EPYC).", "Together these used 12 vCPU-minutes."]}}